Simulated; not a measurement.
{"formula": "ScZrSi2", "space_group": "Amm2", "property": "optical response and colour of a metal", "method": {"name": "r²SCAN", "program": "dft", "known_error": "In our tests on 21 metals, its reflectance near 633 nm missed the measured one by 4 percentage points in the median, but by 19 to 28 in copper, TiN and AuAl₂, and in an earlier test by 38 in VN."}, "notes": ["The spectrum is that of independent particles, without local fields or spin–orbit coupling. The free electrons' damping isn't calculated, but taken as 0.1 eV. The transitions between bands are smeared by 0.1 eV, and their lifetimes, which would smooth peaks and dips, are left out.", "A reflectance is a flat surface's at normal incidence, and the colour is that of its mirror reflection in daylight. They and ε are means over polarisations. The film is free-standing and has that mean ε, and the sunlight is AM1.5G. The sphere is far smaller than the wavelength, and a value for a range is a mean over photon energy. The dip is the lowest clear local minimum from 390 to 750 nm, and its place is only rough.", "The lowest plasmon is taken as the first energy at which ε₁ rises through zero with an ε₂ under 2, or under 5 if that zero is sharp. The strongest peak of energy loss can lie far higher. Over 8 eV ε₁ often grazes zero, so the plasmon can be many eV wide, and another zero could have counted. Its energy hasn't been tested against measurement."], "structure": {"cell": {"a": 3.724, "b": 3.858, "c": 9.92}, "sites": [["Sc", "2a", 0, 0, 0], ["Zr", "2b", 0.5, 0, 0.2826], ["Si", "2a", 0, 0, 0.7237], ["Si", "2b", 0.5, 0, 0.5626]], "relaxed_in": "r²SCAN", "starting_structure": "a calculated one from the Open Quantum Materials Database"}, "values": {"unscreened_plasma_energy_of_free_electrons_eV": 3.38, "least_unscreened_plasma_energy_over_polarisations_eV": 2.49, "polarisation_of_plasmon_and_onset": "along a", "lowest_plasmon_eV": 17.22, "interband_onset_eV": null, "reflectance_percent": {"450 nm": 47, "550 nm": 44, "633 nm": 46, "650 nm": 46}, "permittivity_at_633_nm": {"ε1": 5.7, "ε2": 17}, "dip_in_reflectance": {"wavelength_nm": 560, "reflectance_percent": 44}, "interband_ε2": {"0.5 eV": 32, "0.75 eV": 30, "1 eV": 24, "1.25 eV": 23, "1.5 eV": 19, "2 eV": 16, "3 eV": 15, "5 eV": 9.8}, "colour_CIELAB": {"L*": 73, "a*": 1, "b*": -2, "C*": 2}, "sunlight_absorbed_by_an_opaque_piece_percent": 49, "daylight_through_a_10_nm_film_percent": 28, "width_of_hyperbolic_range_eV": 0.0, "absorption_of_a_small_sphere_in_water_um2_per_um3": {"400 to 700 nm": 13, "700 to 1350 nm": 6.1}, "mean_interband_ε2_from_800_to_2500_nm": 25}, "ground_state": {"method": "r²SCAN", "program": "dft", "energy_above_hull_meV_per_atom": 11, "magnetic_order": "none"}, "notes_on_the_results": {"notes": ["The free electrons' plasma energy is 3.38 eV (4.5 along a, 2.5 along b and 2.8 along c). The plasmon is given for light polarised along a, where the crystal conducts best. That polarisation's ε₁ first rises through zero at 1.62 eV, but with an ε₂ of 12 that is too damped to count as a plasmon. The lowest zero that is sharp, or has little loss, is the plasmon at 17.22 eV.", "Up to 8 eV, the mean ε₂ of the transitions between bands has a local peak of 12 at 5.8 eV. For light polarised along a, the ε₂ of the transitions between bands is already over 1 at 0.3 eV, the lowest energy that is looked at, so no onset is given. A clear window, in which it stays under 1 just above the plasmon, is looked for only where the plasmon lies under 5 eV.", "At 633 nm, by axis, ε is 5.2 + 11i along a, 7.9 + 19i along b and 4.0 + 19i along c. Depending on the polarisation, it reflects 39% along a, 49% along b and 50% along c, a contrast of 11 points.", "The absorption of a small sphere of it in water has no strong, clear peak between 0.5 and 5 eV, but rises to 44 μm² per μm³ by 5 eV. The sphere's plasmon needs ε₁ near −3.5 and a small ε₂.", "From 3.70 eV to 5.34 eV, ε₁ is negative for one polarisation and positive for another, and that is the widest of several such stretches. But to count as hyperbolic it has to be larger in size than ε₂ in both, and no such range is 0.05 eV wide. Within that stretch it comes nearest at 4.60 eV, where ε is 0.17 + 11i along a, −1.6 + 9.6i along b and 1.9 + 10i along c."]}, "run_times": {"this_property": ["r²SCAN single point with independent-particle optics (4 atoms, 864 k-points, 432-point k-mesh for the optics, 48 bands, k·p interpolation between the k-points): 31 s on 4 vCPUs (AMD EPYC)."]}}